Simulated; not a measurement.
{"formula": "CrBe2", "space_group": "P6_3/mmc", "property": "magnetocrystalline anisotropy and orbital moments", "method": {"name": "r²SCAN with spin–orbit coupling, in the projected form, by second variation", "program": "dft", "known_error": "Our tests hardly cover such a crystal, and so don't give its error. r²SCAN has no unique form for spins that can tilt. On 60 random magnets with small cells, in the DFT code but with older PAW data and coarser k-meshes, the spin–orbit part in its multicollinear form, which we trust less, differed from the projected form's by a median of 21%, and had the other sign for 6. In the projected form, second variation came within 10% of self-consistent runs for 56 of the 58 of those that had both."}, "notes": ["The anisotropy is for 0 K, and includes the dipolar energy. We haven't tested the orbital moments against measurements.", "The remaining notes are on the crystal's structure and ground state.", "A real form can lie above another if it is made at high pressure or temperature. DFT can also misrank two forms, as r²SCAN puts rutile above anatase, and hcp Co above bcc.", "r²SCAN puts the magnetic metals Cr, Fe and Co too low in energy beside many of their compounds, so one that has been made can seem unstable, most of all where that element is among its competing phases.", "In an intermetallic compound, boride, carbide or silicide of a transition metal, the gap in r²SCAN can be too wide as well as too narrow.", "r²SCAN can choose the wrong magnetic order, or give one to a crystal that really has none."], "caution": "Some of these results are doubtful; see the notes after them.", "structure": {"cell": {"a": 4.307, "c": 7.08}, "sites": [["Cr", "4f", "1/3", "2/3", 0.0646], ["Be", "2a", 0, 0, 0], ["Be", "6h", 0.8318, 0.6636, 0.25]], "relaxed_in": "r²SCAN", "starting_structure": "a calculated one from the Materials Project"}, "values": {"anisotropy_constant_MJ_per_m3": 0.0069, "anisotropy_energy_meV_per_magnetic_atom": 0.0012, "easy_axis": "c", "direction_is_clear_of_the_known_error": false, "orbital_moments_μB": {"spins along c": {"Cr": -0.007}, "spins along a": {"Cr": -0.008}}}, "ground_state": {"method": "r²SCAN", "program": "dft", "energy_above_hull_meV_per_atom": 12, "magnetic_order": "antiferromagnetic"}, "notes_on_the_results": {"notes": ["In the calculated order, spins are opposed in all of the Cr–Cr pairs at 2.63 Å and in all at 2.65 Å. The real crystal's pattern can be another.", "These values may be far off, even in sign, since it is an insulator whose Cr has 3 of one spin's d orbitals, and none of the other's, over 80% full, but doesn't lie in an octahedron of anions.", "Spin–orbit coupling is added to the collinear state by second variation. In r²SCAN the spin moments within atomic spheres are Cr ±2.66 μB. Without spin–orbit coupling, and on a rough k-mesh, the gap is about 0.8 eV.", "The easy axis comes out as c. Spins at right angles to it, along a, cost 0.0012 meV per magnetic atom more, so K = 0.0069 MJ/m³, to within about 0.0022 from the k-points and their smearing. K is less than semilocal functionals usually miss by in an insulator, so which direction is easier isn't settled.", "In meV per magnetic atom, the energy along a less that along c is made of +0.0056 from spin–orbit coupling in second variation and −0.0043 from the dipolar fields between the atoms (without a sample's shape). Half the change in each element's spin–orbit energy is Cr +0.0055, Be +0.0001. That splits what two elements cause together equally between them, and would add up to the first part if second order were exact.", "Orbital moments are means over a site's atoms, projected on orthogonalised (Löwdin) atomic orbitals, in second variation, and positive where parallel to the atom's spin.", "The dipolar part is summed over the spin density of the run without spin–orbit coupling. It leaves out each atom's field on itself, taking an atom to be all the points that lie nearest to it. With touching spheres as the atoms, it would be −0.0045 meV per magnetic atom, in place of −0.0043.", "In its projected form, r²SCAN sees the spin density only along the direction that is being tested, so a tilt of the spins away from that direction has no exchange field.", "The finest k-mesh has 1,568 points, with a smearing of 0.05 eV. The directions are compared by their free energies at that smearing. The PAW data and the cutoff, of 528 eV, are the defaults of the DFT code.", "The remaining notes are on the crystal's structure and ground state.", "The crystal lies 12 meV per atom above another structure of this formula, one from our own calculations in space group Fd-3m."]}, "run_times": {"this_property": ["r²SCAN single point (12 atoms, 196 k-points, spin-polarised): 14 s on 4 vCPUs (Intel Xeon).", "NumPy and SciPy, dipolar sum over the spin density: 67 s on 4 vCPUs (Intel Xeon).", "r²SCAN single point with force-theorem magnetic anisotropy, continued from the converged state (12 atoms, 196 k-points, 1,568-point k-mesh for the non-self-consistent bands, spin-polarised): 66 s on 4 vCPUs (Intel Xeon).", "Together these used 9.8 vCPU-minutes."]}}